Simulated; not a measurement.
{"formula": "Zr6CI12", "space_group": "R-3", "property": "effective masses", "method": {"name": "r²SCAN+rVV10 without spin–orbit coupling or phonons, as the bare bands' conductivity masses, averaged over each edge's carriers at 300 K", "program": "The DFT code and BoltzTraP2 26.3.1"}, "notes": ["A carrier's mass is the harmonic mean over directions.", "The distance to the next band is the least at one k-point, among the states within 0.1 eV of the edge.", "Coordinates of k are in the reciprocal axes of the conventional cell."], "caution": "Some of these results are doubtful; see the notes after them.", "structure": {"cell": {"a": 14.582, "c": 10.056}, "sites": [["Zr", "18f", 0.0405, 0.1423, 0.8707], ["C", "3a", 0, 0, 0], ["I", "18f", 0.0224, 0.5861, 0.6664], ["I", "18f", 0.0512, 0.1772, 0.3242]], "relaxed_in": "r²SCAN+rVV10", "starting_structure": "a calculated one from the Materials Project"}, "values": {"electron_mass_mₑ": 1.8, "electron_masses_by_direction_mₑ": {"in the ab plane": 1.6, "along c": 2.7}, "electron_density_of_states_mass_mₑ": 3.6, "effective_density_of_conduction_states_at_300_K_per_cm3": 1.7e+20, "conduction_bottom_at": "zone-boundary point k = (0.5, 0, 0.5)", "distance_to_the_next_conduction_band_eV": 0.05, "hole_mass_mₑ": 1.7, "hole_masses_by_direction_mₑ": {"in the ab plane": 18, "along c": 0.61}, "hole_density_of_states_mass_mₑ": 5.0, "effective_density_of_valence_states_at_300_K_per_cm3": 2.8e+20, "valence_top_at": "near k = (0, 0.94, 0.06)", "distance_to_the_next_valence_band_eV": 1.29}, "ground_state": {"method": "r²SCAN+rVV10", "program": "dft", "energy_above_hull_meV_per_atom": 0, "magnetic_order": "none"}, "notes_on_the_results": {"notes": ["The gap of these bands, 0.33 eV, is well under HSE06's with spin–orbit coupling, 0.63, so their edges may be other states than the real ones, or have other shapes.", "The remaining notes are on the crystal's structure and ground state.", "The ground state's band edges weren't searched for again with spin–orbit coupling, so its gap with that may be too wide.", "In r²SCAN+rVV10, a gap as narrow as this crystal's is often half the real one, or less."], "on_the_method": {"known_error": "These bands' gap is far from HSE06's, which our tests don't cover, and a light band's mass can then be off by a factor of two or more."}}, "run_times": {"this_property": ["r²SCAN+rVV10 single point with band energies, 7 runs (19 atoms, 54 k-points): from 10 s (bands at 1 k-point) to 74 s (bands at 320 k-points) on 16 vCPUs (AMD EPYC), summing to 4.6 min.", "BoltzTraP2, band interpolation and Boltzmann transport (19 atoms, 4 bands, 401 irreducible k-points): 9 s on 4 vCPUs (AMD EPYC).", "Together these used 74 vCPU-minutes."]}}